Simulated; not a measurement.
{"material": "amorphous Sb₁₇Te₅₁Se₃₂", "nominal_atomic_percent": {"Sb": 17.0, "Se": 32.0, "Te": 51.0}, "how_its_cells_were_made": "A learned potential (a NEP) cooled 6 melts of about 100 atoms (starting temperature 1200 K) at 0.7 K/ps, under 0.3 GPa, and another, PET-MAD, annealed them. VASP, in r²SCAN+rVV10 without spin, then relaxed each glass's atoms and volume at 0 K. The melts were cooled under a load, which was chosen to bring six trial glasses near their measured densities. So fast a quench leaves more disorder than a real glass has, and the composition may really crystallise or unmix.", "cell": "Number 5 of 6. One cell's values scatter about the glass's.", "atoms_in_the_cell": {"Sb": 16, "Se": 31, "Te": 49}, "structure": {"method": "A learned potential's quench, last relaxed in r²SCAN+rVV10 by our DFT code.", "cubic_cell_side_angstrom": 14.776, "positions_angstrom": {"Sb": [[4.36, 8.42, 9.81], [7.79, 9.92, 8.3], [0.06, 3.86, 13.96], [0.91, 7.68, 14.38], [10.15, 7.08, 2.3], [1.46, 8.92, 3.1], [6.66, 13.44, 10.1], [8.48, 11.48, 13.33], [9.55, 1.45, 7.4], [2.1, 11.42, 13.57], [10.38, 3.96, 9.99], [9.86, 4.95, 5.54], [0.67, 7.5, 6.74], [1.39, 5.18, 3.79], [6.43, 11.16, 1.6], [0.62, 9.29, 10.63]], "Se": [[10.43, 2.42, 5.18], [11.89, 2.03, 8.96], [14.44, 7.23, 4.2], [2.77, 6.69, 2.18], [2.8, 8.96, 12.9], [14.57, 10.82, 14.64], [7.33, 5.18, 3.12], [11.67, 12.98, 13.1], [3.24, 8.93, 5.04], [8.53, 3.85, 8.12], [13.59, 4.76, 11.42], [9.46, 13.63, 10.01], [13.35, 8.93, 8.93], [7.72, 14.05, 12.94], [14.0, 7.79, 12.3], [11.5, 5.24, 3.47], [2.1, 2.48, 7.1], [10.54, 13.5, 6.9], [1.98, 7.32, 9.41], [6.64, 8.54, 1.62], [8.86, 2.26, 11.36], [1.94, 5.56, 13.1], [8.94, 11.76, 1.09], [14.0, 5.53, 0.94], [2.69, 5.98, 5.96], [3.55, 13.06, 10.46], [5.87, 14.32, 14.37], [4.98, 14.21, 3.11], [6.63, 10.86, 10.48], [5.64, 8.27, 7.58], [6.1, 10.63, 13.81]], "Te": [[9.01, 8.52, 5.01], [11.08, 1.66, 12.49], [13.44, 14.69, 4.53], [6.2, 12.99, 7.3], [2.78, 0.47, 8.89], [14.7, 11.03, 5.35], [10.61, 7.77, 10.97], [12.77, 10.53, 12.81], [12.13, 13.54, 0.75], [2.97, 11.45, 1.41], [6.68, 2.85, 14.57], [14.09, 5.02, 7.24], [5.71, 6.77, 13.35], [3.97, 4.28, 14.61], [4.1, 3.93, 7.79], [7.67, 2.54, 2.37], [8.03, 5.41, 13.95], [4.15, 11.28, 4.69], [7.49, 14.19, 3.82], [2.12, 2.48, 1.02], [9.91, 0.84, 1.53], [0.37, 13.14, 2.94], [10.29, 11.2, 10.05], [6.54, 7.78, 4.06], [11.07, 13.15, 4.46], [14.28, 2.83, 9.98], [9.35, 8.16, 13.41], [14.66, 0.94, 12.16], [6.12, 4.33, 5.36], [5.53, 1.98, 9.24], [11.67, 6.7, 14.56], [2.33, 12.59, 6.32], [11.6, 6.07, 7.58], [8.11, 11.53, 4.53], [14.66, 0.01, 0.63], [12.08, 10.23, 4.49], [4.44, 2.86, 11.95], [0.04, 14.54, 8.18], [14.01, 13.48, 10.58], [12.08, 9.16, 1.91], [2.8, 11.23, 8.76], [11.06, 2.93, 0.12], [4.1, 3.37, 3.55], [3.59, 0.95, 4.76], [12.48, 11.24, 8.17], [8.35, 7.42, 9.43], [5.22, 5.76, 10.83], [3.9, 0.19, 12.89], [6.75, 0.78, 6.54]]}}, "density": {"method": "The volume that VASP's r²SCAN+rVV10 gave after the learned potential's quench.", "known_error": "It was about 4% under the measured density in 32 chalcogenide glasses and films.", "g_per_cm3": 5.48}, "thermal_conductivity": {"method": "Calculated by the harmonic theory of Allen and Feldman, in r²SCAN+rVV10 without spin, by our plane-wave PAW DFT code. That relaxed the cell's atoms again at its volume, to 0.003 eV/Å, and found its force constants by perturbation theory, at 300 eV and Γ. They were interpolated to 4×4×4 wavevectors, with the long-ranged forces of the Born charges. A mode's diffusivity sums its couplings to the others by the heat flux, and we gave that sum's delta function a Gaussian's standard deviation of 0.29 meV, which is four spacings of the lower half of the modes. The modes have Bose–Einstein statistics, and the structure is frozen at every temperature. Anharmonicity, the long free paths of sound waves, any electrons' heat and a film's interfaces are left out.", "known_error": "It usually reads low, and it failed its check on changes. For about 35 chalcogenide glasses and films at room temperature, it gave a median of about 0.75 of the measured value, and 0.6 to 1.15 for eight in ten. Most bulk selenides read about 0.7, as did Ge₂Sb₂Te₅, the best-measured film, while one laboratory's films and two Te-rich glasses mostly read high. It followed the changes among bulk Ge–Ga–Se glasses, but among like tellurides it did worse than assuming none. Other temperatures are unchecked, and many such glasses soften or crystallise below 600 K.", "cautions": ["Some of these results are doubtful; see the notes after them."], "at_300_k_w_per_m_k": 0.157, "along_x_y_and_z_at_300_k_w_per_m_k": [0.142, 0.168, 0.161], "by_temperature_w_per_m_k": {"100 K": 0.147, "150 K": 0.153, "200 K": 0.155, "250 K": 0.156, "300 K": 0.157, "400 K": 0.158, "500 K": 0.158, "600 K": 0.158}, "notes_on_the_results": {"cautions": ["In this cell, some interpolated modes away from Γ are imaginary, and are left out."]}}, "dielectric_response": {"method": "Perturbation theory in r²SCAN+rVV10 by our DFT code, on one shifted k-point, with the ions' part from the harmonic modes at Γ. One soft mode can dominate that part in a cell.", "known_error": "These weren't checked against measurements, and defect levels in a quenched cell's gap can inflate them. In 99 chalcogenide cells the electronic constant was a median 6% above that of a method in VASP, and the static one 9%. In this cell, the program warned that the k-points may be too few for this response.", "electronic_dielectric_constant": 19.5, "static_dielectric_constant": 52.8, "mean_born_charges_e": {"Sb": 3.78, "Se": -1.94, "Te": 0.0}}, "run_times": ["r²SCAN+rVV10 relaxation, perturbation theory with a field and Allen–Feldman sums in our DFT code (96 atoms): 1,388 s on 16 vCPUs (AMD EPYC)."]}